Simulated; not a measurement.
{"formula": "MgCdS2", "space_group": "Cm", "property": "Seebeck coefficient against doping and temperature", "of": {"carriers": "electrons"}, "method": {"name": "Boltzmann equation at a constant relaxation time, on r²SCAN's bands with spin–orbit coupling", "program": "The DFT code and BoltzTraP2 26.3.1", "known_error": "In our only tests with gaps over 1 eV in r²SCAN, on three oxides and TiCoSb, whose gaps reach 2.2 eV, it fell short of all 14 measured coefficients, typically by a third."}, "notes": ["BoltzTraP2 interpolated the bands from 299 k-points that symmetry leaves distinct, and misses further points near the edges by about 1 meV.", "Each mass is that of one parabolic band with as many electrons and the same conductivity or Seebeck coefficient.", "The values without an axis are for grains of all orientations side by side. In so low a symmetry the axes are the conductivity's principal ones, which are found anew at each doping and temperature.", "While one sign of carrier conducts, the coefficient depends on how the relaxation time changes with energy, and not on its length. The second set of values has scattering in proportion to the density of states, which in doped crystals missed measurements by more, nearly always falling short, and sometimes had the wrong sign.", "The highest power factor is sought among the dopings of 10¹⁷ to 10²¹ per cm³ that give the coefficient the carriers' own sign, and leave the Fermi level within 0.5 eV of the gap.", "Doping only moves the Fermi level in the static crystal's bands, which is crude at 10²¹ per cm³. Phonon drag and polarons are left out, and whether the crystal can be so doped or so heated isn't calculated.", "The remaining notes are on the crystal's structure and ground state.", "The gap in r²SCAN is typically 20 to 30% too narrow, by our tests."], "caution": "Some of these results are doubtful; see the notes after them.", "values": {"net_doping_per_cm3": [1e+18, 1e+19, 1e+20, 1e+21], "seebeck_coefficient_microvolt_per_K": {"300 K": [-311, -134, -36, null], "600 K": [-402, -212, -71, null], "900 K": [-457, -263, -102, null]}, "seebeck_coefficient_with_scattering_by_density_of_states_microvolt_per_K": {"300 K": [-261, -96, -17, null], "600 K": [-349, -164, -36, null], "900 K": [-401, -209, -57, null]}, "seebeck_coefficient_by_axis_microvolt_per_K": {"best conducting": {"300 K": [-311, -134, -36, null], "600 K": [-402, -212, -71, null], "900 K": [-457, -264, -103, null]}, "second": {"300 K": [-312, -135, -36, null], "600 K": [-402, -212, -71, null], "900 K": [-458, -264, -103, null]}, "third": {"300 K": [-311, -134, -36, null], "600 K": [-402, -212, -70, null], "900 K": [-456, -262, -101, null]}}, "conductivity_over_relaxation_time_1e18_per_ohm_m_s": {"300 K": [0.11, 1.1, 9.3, null], "600 K": [0.11, 1.1, 9.1, null], "900 K": [0.1, 1.0, 8.9, null]}, "conductivity_over_relaxation_time_by_axis_1e18_per_ohm_m_s": {"best conducting": {"300 K": [0.12, 1.1, 9.7, null], "600 K": [0.11, 1.1, 9.5, null], "900 K": [0.11, 1.0, 9.3, null]}, "second": {"300 K": [0.11, 1.1, 9.4, null], "600 K": [0.11, 1.1, 9.3, null], "900 K": [0.1, 1.0, 9.0, null]}, "third": {"300 K": [0.11, 1.1, 8.8, null], "600 K": [0.1, 1.0, 8.6, null], "900 K": [0.097, 0.95, 8.4, null]}}, "fermi_level_above_the_conduction_band_bottom_eV": {"300 K": [-0.03, 0.06, 0.29, null], "600 K": [-0.11, 0.03, 0.28, null], "900 K": [-0.22, -0.03, 0.27, null]}, "conductivity_mass_in_electron_masses": {"300 K": [0.25, 0.26, 0.3, null], "600 K": [0.26, 0.27, 0.31, null], "900 K": [0.28, 0.28, 0.32, null]}, "seebeck_mass_in_electron_masses": {"300 K": [0.24, 0.24, 0.26, null], "600 K": [0.25, 0.25, 0.26, null], "900 K": [0.25, 0.25, 0.27, null]}, "highest_power_factor_over_relaxation_time_1e10_W_per_m_K2_s": {"300 K": 2.0, "600 K": 5.4, "900 K": 9.7}, "doping_at_that_power_factor_per_cm3": {"300 K": 1e+19, "600 K": 3e+19, "900 K": 6e+19}, "seebeck_coefficient_at_that_power_factor_microvolt_per_K": {"300 K": -134, "600 K": -133, "900 K": -136}, "gap_of_these_bands_eV": 2.6}, "structure": {"cell": {"a": 13.527, "b": 4.083, "c": 7.053, "beta": 100.11}, "sites": [["Mg", "2a", 0, 0, 0], ["Mg", "2a", 0.2528, 0, 0.754], ["Cd", "2a", 0.5027, 0, 0.5044], ["Cd", "2a", 0.7496, 0, 0.2451], ["S", "2a", 0.0692, 0, 0.7013], ["S", "2a", 0.3116, 0, 0.4454], ["S", "2a", 0.5583, 0, 0.178], ["S", "2a", 0.816, 0, 0.9287]], "relaxed_in": "r²SCAN", "starting_structure": "a calculated one from the Alexandria database"}, "ground_state": {"method": "r²SCAN", "program": "dft", "energy_above_hull_meV_per_atom": 17, "magnetic_order": "none"}, "notes_on_the_results": {"notes": ["The bands have a gap of 2.60 eV, against a gap of 2.60 eV without spin–orbit coupling.", "Within 0.3 eV of their bottom, the conduction bands have minima at Γ (one valley).", "A null Seebeck coefficient at one doping is where the Fermi level would lie over 0.5 eV beyond the gap, which wasn't calculated."]}, "run_times": {"this_property": ["r²SCAN+SOC single point with band energies, 3 runs (8 atoms, 60 k-points): from 17 s (bands at 64 k-points) to 23 s (bands at 150 k-points) on 16 vCPUs (AMD EPYC), summing to 61 s.", "BoltzTraP2, band interpolation and Boltzmann transport (8 atoms, 16 bands, 299 irreducible k-points): 7 s on 4 vCPUs (AMD EPYC).", "BoltzTraP2, band interpolation and search for valleys (8 atoms, 16 bands, 299 irreducible k-points): 5 s on 4 vCPUs (AMD EPYC).", "Together these used 17 vCPU-minutes."]}}